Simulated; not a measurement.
{"formula": "Li2CeThTe4", "space_group": "P2/m", "property": "orbital make-up of the electronic states", "method": {"name": "r²SCAN+rVV10, with Löwdin's projections of the states", "program": "our DFT code", "known_error": "In our tests on 61 crystals, our DFT code and VASP agreed within 0.05 eV on a centre and 1 point on a share nine times in ten, but another choice of orbitals often changes a share by 10 to 60% of itself, and typically moves a centre by 0.1 eV, or by 0.3 for an early metal's d and 0.7 for a metal's p."}, "notes": ["Our DFT code projects the states on free atoms' orbitals, made orthogonal by Löwdin's method, and our own script averages over energy, so counts and shares are approximate.", "A shell's centre is the mean energy of the middle 80% of its filled states, over all its element's atoms, and its marks are the means around their 10% and 90% points. Its count includes its share of the bonds, so a formally empty shell has one too.", "Energies are from the Fermi level, and states are counted down to −12 eV, or −17 for Ce 5d, Th 6d, Te 5s and Te 5p. A shell may have gaps between its marks, so its centre is a mean and needn't be a level. Weight in a distant band can pull a mark far out, and the centre too.", "Densities of states are of both spins, and are converged to about 5%, except beside narrow peaks and in dips. Those at the Fermi level are averaged over about 0.1 eV, so beside a steep edge they take in its tail.", "The rest of the states lies in shells that aren't named, such as most elements' outer s, or in no orbital, as between the atoms. Most metals' empty p shells aren't projected on, so their neighbours' counts and shares take in part of that weight.", "The d shells of Ce and Th are wide enough to take in part of the neighbours' states, so their weight in the filled states and at the Fermi level can be too high.", "The f shell of Th is empty in the free atom, so its count is mixed in from other states, and its weight in the filled states and at the Fermi level depends much on the projection.", "The remaining notes are on the crystal's structure and ground state.", "r²SCAN leaves the 4f electron of trivalent Ce at the Fermi level, which can make an insulator a metal. A partly filled 4f shell has several states in r²SCAN, and a calculation can end in one that is up to 0.1 eV per atom above the lowest.", "r²SCAN+rVV10 can give a metal moments that are too large, or that the real one lacks, and can choose the wrong order."], "caution": "The crystal's structure or ground state is in some doubt; see the notes after the results.", "structure": {"cell": {"a": 7.559, "b": 4.389, "c": 7.646, "beta": 109.47}, "sites": [["Li", "1a", 0, 0, 0], ["Li", "1f", 0, 0.5, 0.5], ["Ce", "1e", 0.5, 0.5, 0], ["Th", "1g", 0.5, 0, 0.5], ["Te", "2m", 0.233, 0, 0.7398], ["Te", "2n", 0.2326, 0.5, 0.2476]], "relaxed_in": "r²SCAN+rVV10", "starting_structure": "a calculated one from the Alexandria database"}, "values": {"filled_shells": {"Ce 5d": {"electrons_per_atom": 1.9, "centre_eV": null, "lower_mark_eV": null, "upper_mark_eV": -0.9}, "Ce 4f": {"electrons_per_atom": 1.3, "centre_eV": -0.86, "lower_mark_eV": -2.2, "upper_mark_eV": -0.5}, "Th 6d": {"electrons_per_atom": 2.6, "centre_eV": null, "lower_mark_eV": null, "upper_mark_eV": -0.3}, "Th 5f": {"electrons_per_atom": 0.5, "centre_eV": -2.77, "lower_mark_eV": -4.9, "upper_mark_eV": -1.0}, "Te 5s": {"electrons_per_atom": 1.7, "centre_eV": -11.83, "lower_mark_eV": -12.2, "upper_mark_eV": -10.8}, "Te 5p": {"electrons_per_atom": 4.6, "centre_eV": -3.47, "lower_mark_eV": -4.8, "upper_mark_eV": -2.4}}, "states_at_the_fermi_level_per_eV_per_atom": 0.55, "mean_states_per_eV_per_atom_in_ranges_from_the_fermi_level": {"−1.5 to 0 eV": 0.17, "−0.3 to 0 eV": 0.32, "0 to 0.3 eV": 1.14, "0 to 1.5 eV": 2.15}, "shares_at_the_fermi_level_percent": {"Ce 4f": 34, "Th 6d": 32, "Ce 5d": 16, "Te 5p": 7, "Th 5f": 6, "the rest": 5}, "states_at_the_fermi_level_per_eV_per_atom_of_its_element": {"Ce 5d": 0.71, "Ce 4f": 1.49, "Th 6d": 1.41, "Th 5f": 0.27, "Te 5s": 0.003, "Te 5p": 0.077}}, "ground_state": {"method": "r²SCAN+rVV10", "program": "our DFT code", "energy_above_hull_meV_per_atom": 55, "magnetic_order": "antiferromagnetic", "kind_of_order_is_decided_in_this_method": false}, "notes_on_the_results": {"notes": ["Part of Ce 5d lies far down, among the s bands, which pull its lower mark down to −9.6 eV, and can pull its centre too, which comes out at −3.69 eV, so neither is given as a value.", "Part of Th 6d lies far down, among the s bands, which pull its lower mark down to −9.6 eV, and can pull its centre too, which comes out at −3.73 eV, so neither is given as a value.", "Within 1.5 eV of the Fermi level the density of states, per eV and atom and averaged over about 0.1 eV, is highest (4.69) at +1.25 eV. It stays above half of that from +0.93 to +1.48 eV. Unaveraged, it is under 0.002, as in a gap or a very light band, from about −1.93 to −0.88 eV.", "These states are calculated without spin–orbit coupling, which would split Ce 4f, Te 5p, Th 5f and Th 6d.", "The remaining notes are on the crystal's structure and ground state.", "The magnetic order is undecided, since the states that were compared may fill their orbitals differently."]}, "run_times": {"this_property": ["Our DFT code, r²SCAN+rVV10 single point with density of states (16 atoms, 120 k-points, 675-point k-mesh for the density of states, spin-polarised): 3.4 min on 16 vCPUs (Intel Xeon)."]}}